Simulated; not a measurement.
{"material": "amorphous Hf₄₈Y₂₀Al₁₇La₁₅ oxide", "nominal_atomic_percent": {"Al": 6.2, "Hf": 17.52, "La": 5.47, "O": 63.5, "Y": 7.3}, "how_its_cells_were_made": "The learned potential PET-MAD-S 1.6 cooled 6 melts of about 99 atoms (starting temperature 4200 to 4500 K) at 93 to 99 K/ps, with its pressure corrected to DFT's, to 45% of their starting temperature, and then to 300 K in a few ps. VASP, in r²SCAN+rVV10 without spin, then relaxed each glass's atoms and volume at 0 K. Springs kept the hot anions from pairing. So fast a quench leaves more disorder than a real glass has, and the composition may really crystallise or unmix.", "cell": "Number 1 of 6. One cell's values scatter about the glass's.", "atoms_in_the_cell": {"Al": 6, "Hf": 17, "La": 5, "O": 61, "Y": 7}, "structure": {"method": "A learned potential's quench, last relaxed in r²SCAN+rVV10 by our DFT code.", "cubic_cell_side_angstrom": 10.706, "positions_angstrom": {"Al": [[1.32, 9.41, 7.14], [7.62, 3.05, 1.18], [1.86, 3.64, 0.57], [5.47, 7.96, 8.72], [8.23, 2.85, 6.24], [6.31, 6.64, 0.48]], "Hf": [[5.42, 2.05, 8.01], [3.49, 0.95, 5.55], [3.95, 8.9, 1.1], [2.89, 3.56, 3.48], [8.66, 0.14, 2.93], [7.62, 4.22, 8.78], [3.24, 8.69, 4.9], [6.05, 2.51, 4.06], [4.85, 6.35, 3.03], [1.24, 0.57, 2.59], [9.01, 8.0, 8.83], [9.5, 5.67, 6.64], [2.06, 5.95, 5.72], [10.65, 1.32, 5.93], [4.52, 1.47, 1.41], [1.68, 6.81, 2.12], [10.39, 9.05, 0.8]], "La": [[2.18, 7.1, 9.4], [10.05, 3.88, 3.6], [2.67, 0.39, 9.31], [6.84, 10.06, 5.93], [7.06, 10.52, 10.29]], "O": [[7.77, 3.26, 4.56], [7.57, 2.42, 7.9], [3.88, 6.71, 5.02], [5.68, 5.32, 1.48], [9.45, 7.78, 6.92], [10.2, 1.36, 3.74], [2.27, 10.35, 4.13], [8.75, 5.96, 8.7], [6.82, 3.69, 10.48], [0.93, 5.07, 1.17], [4.2, 8.86, 9.69], [0.12, 10.03, 6.06], [7.11, 8.53, 9.03], [1.86, 2.11, 5.22], [9.4, 3.59, 9.71], [6.02, 0.16, 8.13], [8.37, 9.14, 4.18], [8.69, 4.27, 1.83], [10.6, 9.75, 2.86], [2.94, 0.17, 1.29], [0.36, 0.29, 0.74], [3.65, 8.15, 2.96], [9.62, 6.16, 4.74], [6.46, 6.58, 4.15], [1.34, 2.67, 2.32], [3.03, 5.42, 2.78], [1.3, 9.3, 8.85], [10.26, 7.25, 2.08], [3.49, 3.31, 1.3], [8.01, 6.84, 0.52], [0.54, 1.48, 7.85], [8.67, 1.09, 6.05], [5.78, 7.85, 1.65], [5.55, 6.42, 9.64], [5.37, 7.63, 7.05], [5.42, 10.41, 1.16], [1.43, 2.39, 10.1], [4.8, 4.2, 4.26], [7.68, 4.71, 6.69], [8.42, 1.46, 1.05], [9.35, 9.87, 9.71], [0.71, 5.49, 7.29], [4.02, 1.74, 3.51], [9.94, 3.45, 6.17], [6.98, 0.67, 3.82], [6.15, 2.54, 2.04], [3.43, 1.95, 7.57], [1.72, 8.57, 0.99], [4.76, 1.84, 10.06], [1.51, 7.37, 4.07], [3.35, 6.83, 0.66], [5.55, 4.1, 8.24], [1.42, 4.54, 4.5], [10.54, 7.42, 10.07], [1.87, 7.88, 6.48], [4.74, 9.97, 5.06], [2.81, 10.24, 6.79], [8.41, 9.42, 1.49], [3.28, 4.89, 6.84], [2.51, 4.64, 9.74], [5.45, 1.79, 5.92]], "Y": [[1.79, 3.52, 7.94], [5.41, 5.6, 6.22], [4.65, 4.44, 10.39], [9.68, 5.49, 0.25], [10.37, 8.35, 4.7], [7.96, 7.46, 2.75], [10.12, 1.51, 9.86]]}}, "density": {"method": "The volume that VASP's r²SCAN+rVV10 gave after the learned potential's quench.", "known_error": "It was 4% from the measured density (root mean square) in 45 oxide glasses and dense films.", "g_per_cm3": 7.43}, "thermal_conductivity": {"method": "Calculated by the harmonic theory of Allen and Feldman, in r²SCAN+rVV10 without spin, by our plane-wave PAW DFT code. That relaxed the cell's atoms again at its volume, to 0.003 eV/Å, and found its force constants by perturbation theory, at 500 eV and Γ. They were interpolated to 4×4×4 wavevectors, with the long-ranged forces of the Born charges. A mode's diffusivity sums its couplings to the others by the heat flux, and we gave that sum's delta function a Gaussian's standard deviation of 1.2 meV, which is four spacings of the lower half of the modes. The modes have Bose–Einstein statistics, and the structure is frozen at every temperature. Anharmonicity, the long free paths of sound waves, any electrons' heat and a film's interfaces are left out.", "known_error": "It usually reads low, and it failed its check on films. For about 55 bulk oxide glasses at room temperature, it gave a median 0.8 of the measured value, and 0.65 to 1.1 for eight in ten. About a quarter of those were measured as diffusivities, which we multiplied by our own heat capacities. For 19 oxide and nitride films the median was 0.8 too, but that range was 0.5 to 1.6, and it predicted the changes between one laboratory's films no better than assuming none. In–Zn and In–Ga–Zn oxides read 0.45 to 0.75, and no oxide of Hf or Zr could be checked. Other temperatures are nearly unchecked, and the cold values can be much lower still, as Si₃N₄'s was at 100 K.", "at_300_k_w_per_m_k": 0.844, "along_x_y_and_z_at_300_k_w_per_m_k": [0.829, 0.861, 0.84], "by_temperature_w_per_m_k": {"100 K": 0.425, "150 K": 0.586, "200 K": 0.703, "250 K": 0.786, "300 K": 0.844, "400 K": 0.915, "500 K": 0.954, "600 K": 0.977}}, "dielectric_response": {"method": "Perturbation theory in r²SCAN+rVV10 by our DFT code, on a shifted 2×2×2 mesh, with the ions' part from the harmonic modes at Γ. One soft mode can dominate that part in a cell.", "known_error": "These weren't themselves checked against measurements. In 356 oxide cells both constants were a median 2% above those of a method in VASP, whose static constant erred by about 25% against measured oxides. That one was 1.6 to 1.8 times too high for five of nine films with much La or Zr, and only 0.4 to 0.6 of the four highest measured constants, those of Nb₂O₅, SrTa₂O₆, LaLuO₃ and a bismuth borate.", "electronic_dielectric_constant": 4.1, "static_dielectric_constant": 21.0, "mean_born_charges_e": {"Al": 2.83, "Hf": 4.8, "La": 4.22, "O": -2.41, "Y": 3.87}}, "run_times": ["r²SCAN+rVV10 relaxation, perturbation theory with a field and Allen–Feldman sums in our DFT code (96 atoms): 655 s on 16 vCPUs (AMD EPYC)."]}